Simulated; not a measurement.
{"formula": "KH4F5", "space_group": "I4_1/a", "property": "dielectric response", "method": {"name": "r²SCAN perturbation theory, at 0 K", "program": "dft"}, "notes": ["Any group that turns in the real crystal, and would add to the static permittivity, is held here in one orientation.", "The indices and the reflectance, at normal incidence, hold well below the gap and above the vibrations, and the polarisability is by Clausius and Mossotti's relation. A single permittivity is a mean over directions, and the single index and the reflectance follow from the mean electronic permittivity. The principal indices are listed lowest first, and the birefringence is their spread.", "Tensors have x along a and y in the plane of a and b, and a Born tensor is that of the atom at its site's listed position, with a row for each direction of the field. An element's sites are numbered in the structure's order.", "The listed frequencies are harmonic, at Γ and transverse, with each degenerate set given once. Stability away from Γ wasn't calculated.", "The remaining notes are on the crystal's structure and ground state.", "The gap of a halide in r²SCAN is typically 25 to 35% too narrow, by our tests."], "caution": "Some of these results are doubtful; see the notes after them.", "structure": {"origin_choice": 2, "cell": {"a": 6.215, "c": 12.791}, "sites": [["K", "4a", 0, 0.25, 0.125], ["H", "16f", 0.1218, 0.0961, 0.6885], ["F", "4b", 0, 0.25, 0.625], ["F", "16f", 0.2045, 0.4927, 0.2714]], "relaxed_in": "r²SCAN", "starting_structure": "a measured one from the Crystallography Open Database"}, "values": {"static_permittivity": 3.78, "electronic_permittivity": 1.67, "ionic_permittivity": 2.1, "refractive_index": 1.29, "principal_refractive_indices": [1.291, 1.296, 1.296], "birefringence": 0.005, "reflectance_below_the_gap": 0.016, "electronic_polarisability_Å3_per_formula_unit": 5.41, "static_permittivity_tensor": [[3.92, 0, 0], [0, 3.92, 0], [0, 0, 3.48]], "electronic_permittivity_tensor": [[1.68, 0, 0], [0, 1.68, 0], [0, 0, 1.67]], "born_charges_e": [{"site": "K", "mean": 1.14, "tensor": [[1.14, -0.02, 0], [0.02, 1.14, 0], [0, 0, 1.15]]}, {"site": "H", "mean": 0.75, "tensor": [[0.68, -0.37, 0.32], [-0.39, 0.86, -0.4], [0.32, -0.4, 0.71]]}, {"site": "F1", "mean": -1.15, "tensor": [[-1.19, -0.01, 0], [0.01, -1.19, 0], [0, 0, -1.09]]}, {"site": "F2", "mean": -0.75, "tensor": [[-0.71, 0.21, 0.12], [0.21, -0.8, -0.21], [0.12, -0.22, -0.72]]}], "infrared_active_frequencies_cm-1": [79, 89, 113, 115, 160, 175, 340, 353, 793, 899, 946, 979, 3024, 3036], "permittivity_that_each_adds": [0.57, 0.22, 0.02, 0.06, 0.56, 0.19, 0.05, 0.09, 0.01, 0.06, 0.11, 0.03, 0.04, 0.09], "other_optical_frequencies_cm-1": [70, 83, 83, 88, 89, 94, 117, 122, 137, 153, 164, 165, 302, 303, 346, 357, 780, 818, 822, 948, 965, 965, 970, 1010, 3033, 3054, 3379, 3403], "highest_polar_longitudinal_frequency_cm-1": 3160}, "ground_state": {"method": "r²SCAN", "program": "dft", "energy_above_hull_meV_per_atom": 0, "magnetic_order": "none"}, "notes_on_the_results": {"notes": ["Of the 2.10 that the ions add to the mean permittivity, 0.57 comes from the vibration at 79 cm⁻¹ (kinetic energy 89% F), 0.56 from that at 160 cm⁻¹ (51% K and 48% F) and 0.22 from that at 89 cm⁻¹ (84% F and 15% K). The polar vibrations' mean frequency, weighted by what each adds and taken over inverse squares, is 117 cm⁻¹.", "The lowest optical vibration's kinetic energy is 78% F and 20% K, and the highest one's 95% H.", "A proton lies in a short hydrogen bond, which harmonic vibrations describe poorly.", "The structure's symmetry forbids piezoelectricity.", "The remaining notes are on the crystal's structure and ground state.", "Its volume ends 8% smaller than in the measured structure from which it began, which is beyond the usual error."], "on_the_method": {"known_error": "In our tests against measurements, in r²SCAN, electronic permittivities of main-group and closed-shell compounds were typically 4% too high (65 crystals), and static ones under 20 were 4% off (85, mostly measured at room temperature), but no tested crystal was molecular or hydrogen-bonded."}}, "run_times": {"this_property": ["r²SCAN DFPT Γ-point phonons, permittivity and Born charges with their ground state (20 atoms, 36 k-points, further k-points of its own for the field's response): 20 s on 16 vCPUs (AMD EPYC)."]}}